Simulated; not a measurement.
{"material": "amorphous SiO₂/largely crystalline HfO₂ with an oxide layer of 75% Ti and 25% Ga", "family": "dipole layers between amorphous silica and largely crystalline hafnia", "design": {"dopant": "Ga", "codopant": "Ti", "share": 75}, "added_cations_1e14_per_cm2": {"Ga": 1.81, "Ti": 5.44}, "method": "Learned potentials made this structure. NEP89 quenched the two films, and PET-MAD relaxed them, and then, with every mass set to 25 u, melted the middle of the stack at 5000 K, held it at 3200 K for 4.5 ps, cooled it to 1400 K in 9 ps and then to 100 K, and relaxed it. r²SCAN in our DFT code at 500 eV (PAW, Γ point, dipole correction) then relaxed it for up to 12 steps, towards 0.12 eV/Å. Atoms tagged 0 stayed where the potentials put them, and those tagged 2 moved as one body. The undoped stacks' and crystalline oxides' values were calculated beforehand in our DFT code, with the same PAW files. A threshold shift is the vacuum step of a blank, which is the same stack with a layer of HfO₂, less this stack's.", "check_against_measurements": {"summary": "This method missed its check against measured shifts twice. At first, against the stack with no layer, only three of La, Al, Y, Mg and Sc had the right sign, where four were asked. The blank was brought in after that, and Ti, Ta, Sr and three lanthanides were tried, the last with Y standing in for them in the melt. Differences between layers were then 0.32 V off (root mean square), where 0.25 was allowed and predicting no change gives 0.44. Against the blank, ten of the 11 shifts were too negative, and two of the three measured as positive weren't reproduced. The most negative shift was about twice the largest reported for it, and for the four new elements with negative measured shifts, differences were no better than predicting none. So the check supports a large change's direction, and not its size. Most measured doses are unknown, and two values are inferred from abstracts. The other elements, and the gap, thickness and energy, are unchecked.", "properties": {"threshold shift": {"bar": "missed, with differences between layers 0.32 V off, where 0.25 was allowed and predicting no change gives 0.44, and two of three measured positive shifts not reproduced", "least_change_taken_as_resolved": "0.75 V"}}}, "limits": "There is no silicon channel, gate metal or fixed charge, and the layer was put at the interface by hand. The potentials have no explicit long-range electrostatics. PET-MAD's energies favour large dipoles more than r²SCAN's do, so it probably exaggerates differences between layers. The slab's free faces can set its gap. The melt's height is fixed by an assumed volume for each oxide, which the added thickness mostly repeats.", "zero_of_the_shifts": "The blank only adds HfO₂ to HfO₂, which should shift nothing, yet its vacuum step lies 0.26 ± 0.05 V from that of the stack with no layer, for an unknown cause. So the zero of these shifts is unsure by about that much, and those from the blank were mostly more negative than the measured ones.", "cells": 126, "threshold_shift_V": {"mean": 0.003, "standard_error": 0.065}, "added_thickness_angstrom": {"mean": 2.336, "standard_error": 0.02}, "slab_gap_r2SCAN_plus_HSE06_opening_eV": {"mean": 4.274, "standard_error": 0.035}, "energy_per_cation_from_crystalline_oxide_eV": {"mean": 0.202, "standard_error": 0.028}, "single_cells_shifts_V": [-0.11, 0.21, 0.89, -0.66, -0.84, 1.63, 0.16, -0.34, -0.26, -1.84, -0.69, -1.05, 0.13, -0.0, -0.29, -0.38, -0.16, 0.9, 0.62, 1.29, 0.36, 0.03, 0.25, -0.66, -0.26, 0.8, -0.97, -0.79, -0.15, -0.59, -1.07, 0.32, 0.42, -0.07, -0.26, -0.46, -0.31, 1.15, 0.59, 0.21, 0.56, 0.02, -0.08, -0.56, -0.73, 0.79, -0.77, 0.94, 1.5, -0.07, 0.26, -0.19, -0.08, 0.64, -0.33, 0.22, -0.7, 0.07, 0.06, 0.23, -0.21, 1.28, -0.37, -0.51, -0.39, 0.41, -1.27, 0.19, -0.03, 0.62, -0.12, 0.17, 1.78, 0.14, 0.43, -0.31, 0.36, -0.91, 0.37, -0.9, 0.66, 0.22, 1.39, -0.37, -0.88, -1.65, -1.58, 0.55, 1.09, 0.3, -0.4, 0.22, 0.65, -0.91, -0.88, -0.17, -0.44, -0.99, -1.57, 0.55, 1.59, 0.5, 0.55, 0.61, -0.47, -0.58, 1.14, -0.44, 0.23, -0.74, 0.21, -0.47, -1.17, -0.23, -0.16, -0.32, 1.03, 0.01, -0.31, 0.17, 1.27, 0.35, 0.74, -0.7, 0.78, 0.76], "report": "Means over 126 cells, each ± its standard error. Learned potentials melted, quenched and relaxed them, and r²SCAN relaxed their middles further.\nLeft out: 2 because the gap was under 0.2 eV.\nThreshold shift from the blank: +0.00 ± 0.06 V. Single cells scatter by 0.73 V, with quartiles of −0.45, −0.02 and +0.48 V.\nThat is a dipole of +0.00 ± 0.02 D for each added cation, counted positive where the hafnia's side is positive.\nFrom the stack with no layer, the shift would be +0.26 ± 0.07 V. The check against measurements didn't settle which zero is better.\nFormal ionic charges on the same atoms, with no electronic screening, would give −0.25 ± 0.32 V from the blank.\nIn 4 of the cells, HSE06 at fixed atoms moves the shift by −0.01 ± 0.03 V. That isn't included.\nNo measured shift was compared for Ga.\nMeasured with Ti alone, in other stacks: about +0.25 V for 1 nm of its oxide (Maeng et al., Applied Physics Letters 96, 082905, 2010).\nGa: effective coordination number 4.0, with Ga–O bonds of 1.86 Å. Of its oxygens, 36% also bind Si and 52% Hf. Its depths have a standard deviation of 2.2 Å.\nTi: effective coordination number 4.3, with Ti–O bonds of 1.87 Å. Of its oxygens, 32% also bind Si and 57% Hf. Its depths have a standard deviation of 1.8 Å.\nAgainst the stack with no layer, Si–O–Si bridges change by −2.1 ± 0.2 a cell, and oxygens on just one Si by +4.3 ± 0.4. Against the blank, whose HfO₂ itself opens about two bridges, they change by −0.1 ± 0.2 and +0.3 ± 0.4.\nThickness added to the stack with no layer: +2.34 ± 0.02 Å. The melt was held 2.28 Å taller, by an assumed 31.4 Å³ for each added cation with its oxygen, so this thickness mostly repeats an input.\nGap of the whole slab: 4.27 ± 0.04 eV, against 5.10 in the blank. It is r²SCAN's mean of 2.99 eV, plus the 1.29 eV that HSE06 adds in 4 of the cells.\nIn r²SCAN the highest filled state lies 95% on O, with 40% in the two unmelted outer layers. In r²SCAN the lowest empty state lies 75% on Ti, 21% on O, with 1% in the two unmelted outer layers. A state's shares are as our DFT code divides it among the atoms, and another division would give other shares.\nEnergy to take in a cation from Ga₂O₃ (space group 12, relaxed in r²SCAN in VASP) and TiO₂ (space group 136, relaxed in r²SCAN in VASP): +0.20 ± 0.03 eV. It includes what the fast quench leaves in the glass.\nr²SCAN's root mean square force on the melted atoms was 0.17 eV/Å before it relaxed them. The largest force left in a cell has a median of 0.10 eV/Å, and is at most 4.79.", "run_times": ["melt and quench of 2 cells with the learned potential PET-MAD, 64 runs (167 atoms): 2,525 to 5,817 s each on 4 vCPUs (AMD EPYC, Intel Xeon).", "r²SCAN relaxation in our DFT code, 128 runs (167 atoms): 104 to 1,191 s each on 16 vCPUs (AMD EPYC, Intel Xeon).", "HSE06 single point in our DFT code, 4 runs (167 atoms): 773 to 1,158 s each on 16 vCPUs (Intel Xeon)."]}